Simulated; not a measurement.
{"formula": "Pd2Cu5Au2", "space_group": "C2/m", "property": "plasma frequency and Fermi velocity", "method": {"name": "r²SCAN", "program": "The DFT code and BoltzTraP2 26.3.1", "known_error": "In our tests on 28 metals, its plasma frequencies missed the measured ones by 13% in the median and were mostly too high, most of all in the magnets Fe and FeSn, at 1.7 and 2.6 times the measured."}, "notes": ["BoltzTraP2 interpolated the bands from 3851 irreducible k-points. The sums over the Fermi surface are at 300 K, without spin–orbit coupling. The plasma frequency is Drude's, unscreened. All electrons are taken to have one mean free path λ, which isn't calculated. Correlations that make electrons heavier are left out."], "values": {"plasma_frequency_eV": 6.53, "rms_fermi_velocity_1e5_m_per_s": 8.68, "resistivity_times_mean_free_path_1e-16_ohm_m2": 10.4, "lowest_plasma_frequency_eV": 6.29, "highest_plasma_frequency_eV": 6.66, "resistivity_times_mean_free_path_along_best_axis_1e-16_ohm_m2": 9.3, "resistivity_times_mean_free_path_along_worst_axis_1e-16_ohm_m2": 11.6}, "structure": {"cell": {"a": 10.776, "b": 2.814, "c": 8.399, "beta": 105.53}, "sites": [["Pd", "4i", 0.3207, 0, 0.7795], ["Cu", "2a", 0, 0, 0], ["Cu", "4i", 0.3309, 0, 0.4558], ["Cu", "4i", 0.333, 0, 0.0934], ["Au", "4i", 0.0108, 0, 0.6762]], "relaxed_in": "r²SCAN", "starting_structure": "a calculated one from the Alexandria database"}, "ground_state": {"method": "r²SCAN", "program": "dft", "energy_above_hull_meV_per_atom": 48, "magnetic_order": "none"}, "notes_on_the_results": {"notes": ["The plasma frequency is 6.66 eV at 23° from [101], 6.63 along b and 6.29 at 8° from [10−1], with a root mean square of 6.53. On their own k-mesh, these sums have 0.30 states per eV and atom at the Fermi level.", "The resistivity times λ is 9.30 × 10⁻¹⁶ Ω m² along b, 10.6 at 20° from the normal to the ab plane and 11.6 at 12° from [10−1], with a harmonic mean of 10.4."]}, "run_times": {"this_property": ["r²SCAN single point with band energies, 12 runs (9 atoms, 400 k-points): from 8 s (bands at 209 k-points) to 60 s (bands at 770 k-points) on 16 vCPUs, summing to 6.5 min.", "BoltzTraP2, band interpolation and Boltzmann transport, 3 runs (9 atoms, 7 bands): from 11 s (209 irreducible k-points) to 14 s (1,366 irreducible k-points) on 4 vCPUs (AMD EPYC), summing to 37 s.", "BoltzTraP2, band interpolation and Boltzmann transport (9 atoms, 7 bands, 3,851 irreducible k-points): 40 s on 32 vCPUs (AMD EPYC).", "Together these used 2.1 vCPU-hours."]}}